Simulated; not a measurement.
{"formula": "RuAs", "space_group": "Pnma", "property": "magnetic ordering temperature, exchange couplings and magnons", "method": {"name": "r²SCAN linear response, with a classical Monte Carlo", "program": "The DFT code and UppASD 6.0.2"}, "notes": ["The spins are turned slightly, with all the electrons free to relax, and the energy is mapped on E = −Σ J e·e over pairs of unit vectors, so a positive J favours parallel spins.", "The Curie–Weiss temperature is much rougher than an ordering temperature, and can have the wrong sign where couplings compete.", "A coupling's neighbours are the number of such pairs that an atom of its first site has, on average.", "The remaining notes are on the crystal's structure and ground state.", "r²SCAN can give a metal moments that are too large, or that the real one lacks, and can choose the wrong order."], "caution": "Some of these results are doubtful; see the notes after them.", "structure": {"cell": {"a": 5.734, "b": 3.344, "c": 6.347}, "sites": [["Ru", "4c", 0.0029, 0.25, 0.2044], ["As", "4c", 0.3036, 0.25, 0.9303]], "relaxed_in": "r²SCAN", "starting_structure": "a calculated one from the Materials Project"}, "values": {"neel_temperature_K": 116, "mean_field_temperature_K": 171, "curie_weiss_temperature_K": 76, "model_keeps_the_order": true, "magnon_bandwidth_meV": 474, "fastest_magnon_speed_km_per_s": 110, "mean_spins_with_what_they_induce_μB": {"Ru": 0.32}, "chief_couplings": [{"pair": "Ru–Ru", "distance_Å": 2.92, "neighbours": 2, "spins": "parallel", "J_meV": -2.7}, {"pair": "Ru–Ru", "distance_Å": 3.09, "neighbours": 2, "spins": "opposed", "J_meV": -0.5}, {"pair": "Ru–Ru", "distance_Å": 3.34, "neighbours": 2, "spins": "parallel", "J_meV": 12.8}, {"pair": "Ru–Ru", "distance_Å": 4.11, "neighbours": 2, "spins": "opposed", "J_meV": -1.7}, {"pair": "Ru–Ru", "distance_Å": 4.44, "neighbours": 4, "spins": "parallel", "J_meV": 0.6}, {"pair": "Ru–Ru", "distance_Å": 4.61, "neighbours": 4, "spins": "opposed", "J_meV": -0.43}, {"pair": "Ru–Ru", "distance_Å": 5.65, "neighbours": 2, "spins": "opposed", "J_meV": -0.9}, {"pair": "Ru–Ru", "distance_Å": 6.69, "neighbours": 2, "spins": "parallel", "J_meV": 2.9}]}, "ground_state": {"method": "r²SCAN", "program": "dft", "energy_above_hull_meV_per_atom": 32, "magnetic_order": "antiferromagnetic"}, "notes_on_the_results": {"notes": ["In this calculation it is a metal.", "All of one atom's couplings add up to: Ru +44.3 meV. In such a sum each counts as positive where it favours this order. The model fades them out between 12 and 24 Å, and each sum is of the faded ones, though the chief couplings are given whole. In the model, parallel spins lie 12 meV per spin above this order, with the structure held.", "In the model this order is stable against every small turn, so no spiral, canting or other order lies lower.", "In one direction its order has next to no stiffness, since its layers or chains are hardly coupled or since couplings cancel, and a lone layer or chain of such spins never quite orders. So the Monte Carlo's figure is only an estimate: the temperature at which the order spreads across the finite sample that was simulated, or across one of its layers. Whether and where the real crystal orders would depend on its anisotropy and on quantum fluctuations, which are left out.", "The magnons are from linear spin-wave theory without anisotropy. The long waves' speed in the slowest direction couldn't be settled. The higher magnons would be broadened by the electrons' spin flips. The model holds these small moments at a fixed size, so its magnons may be far off.", "The response is on a k-mesh of 768 points, with a smearing of 0.1 eV.", "Moments this small change their size as they turn, which the model leaves out, so the temperatures may be wrong by a factor of two or more.", "A metal's distant couplings converge slowly. In our test on 142 metals of up to 16 atoms, by the force theorem, a k-mesh 1.5 times as fine, with the couplings faded out by 36 Å, changed the mean-field temperature by a median 1%. It changed those stiffnesses and magnon speeds that we would give as values by a median 3%, and one in ten by over 14%, and it reversed the order's stability against small turns in 9 of the metals.", "The remaining notes are on the crystal's structure and ground state.", "The ground state leaves out spin–orbit coupling, which is strong on Ru, and can change or remove the moments, and with them the order and any gap."]}, "run_times": {"this_property": ["r²SCAN single point (8 atoms, 128 k-points, spin-polarised, light settings): 28 s on 4 vCPUs (AMD EPYC).", "r²SCAN single point with exchange couplings (8 atoms, 768 k-points, spin-polarised): 12 min on 16 vCPUs (Intel Xeon).", "UppASD, classical Heisenberg Monte Carlo temperature scan with the model's ground state and spin waves (4 spins and 3,856 couplings per cell, supercells of some thousands of spins): 7.7 min on 4 vCPUs (AMD EPYC).", "Together these used 3.7 vCPU-hours."]}}